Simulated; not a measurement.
{"formula": "GdFe3(BO3)4", "space_group": "R32", "property": "the elastic constants, and the bulk, shear and Young's moduli", "method": {"name": "small strains, starting from the crystal as relaxed in r²SCAN", "program": "VASP 6.6.1", "run_in": "r²SCAN", "as_run": ["VASP strained the relaxed crystal, in r²SCAN."], "by_quantity": ["bulk modulus: r²SCAN, Hill's mean"], "in_general": "The cell is strained slightly along each independent direction, its atoms are relaxed, and the elastic constants are read from the stresses, in the ground state's own method and magnetic order. The moduli are Hill's means for a dense polycrystal at 0 K. They say how a perfect crystal gives at first, and nothing of when it yields or breaks. Our DFT code, VASP or ABINIT gives the forces and stresses, and our own scripts fit the constants to them. Outside our DFT code they also relax the atoms, and they correct VASP's stress for its cutoff."}, "notes": ["VASP strained the relaxed crystal, in r²SCAN."], "values": {"bulk_modulus_in_GPa": 181, "shear_modulus_in_GPa": 58, "Young's_modulus_in_GPa": 157}, "structure": {"cell": {"a": 9.565, "c": 7.582}, "sites": [["Gd", "3a", 0, 0, 0], ["Fe", "9d", 0.549, 0, 0], ["B", "3b", 0, 0, 0.5], ["B", "9e", 0.4487, 0, 0.5], ["O", "9e", 0.5922, 0, 0.5], ["O", "9e", 0.8561, 0, 0.5], ["O", "18f", 0.0241, 0.2116, 0.1828]], "relaxed_in": "r²SCAN", "starting_structure": "a measured one from the Crystallography Open Database"}, "notes_on_the_results": {"notes": ["Elastic constants in GPa (atoms relaxed under strains of about 1%, x along a and y in the plane of a and b): C₁₁ = 335, C₁₂ = 190, C₁₃ = 111, C₃₃ = 214, C₄₄ = 48.7, C₁₄ = 27.3.", "A polycrystal, by Hill's mean: bulk modulus 181 GPa, shear modulus 57.8 GPa, Young's modulus 157 GPa, Poisson's ratio 0.36."]}, "run_times": {"this_calculation": ["The learned potential PET-OMat, finite-difference Hessian to precondition DFT's relaxation, 5 runs (40 atoms): 12 to 16 s each on 4 vCPUs (Intel Xeon), summing to 72 s.", "VASP, r²SCAN relaxation in a fixed cell for the elastic constants, 4 runs (40 atoms, 50 k-points, spin-polarised): from 2.1 h (6 steps) to 3.1 h (7 steps) on 32 vCPUs (AMD EPYC), summing to 11 h.", "VASP, r²SCAN relaxation in a fixed cell for the elastic constants (40 atoms, 50 k-points, spin-polarised, 2 steps): 65 min on 16 vCPUs (AMD EPYC).", "Together these used 369 vCPU-hours."]}}